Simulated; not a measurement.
{"series": "Capture at the (0/-1) level of N_i in wurtzite GaN, alone and with a neighbouring defect", "what_changes": "the neighbour", "about": "These values are gathered from the members' own records, and the series may have further members that aren't given here. A pair of members is compared in the methods that have both. The methods disagree on it if two put it in opposite orders, each by more than any stated margin, and it's otherwise too close to tell if one is within that margin. Signs are counted likewise. A percentage is null where the mean size is within the margin. Agreement between methods doesn't show that they're right.", "quantities": [{"quantity": "the level above the valence band, in eV", "methods_and_checks": ["DFT, in supercells of 120 to 224 sites, with the screened hybrid HSE06, r²SCAN with 1/ε∞ of exact exchange (DD-r²SCAN), the middle-range hybrid HISS and plain r²SCAN. Each has its own band edges and its own curves, along the line between the two charges' minima. A small v is a vacancy. HSE06's levels passed their lab check, missing 55 measured ones, mostly in Si, Ge and GaN, by 0.13 eV on average (10% of the gap), while HISS's and r²SCAN's failed it. HSE06's differences within a host missed by 0.14 eV, nearly their own mean size, its only three in oxides were about 0.4 eV too shallow, and no gate oxide or silicon nitride was checked."], "members": [{"member": "N_i", "HSE06": 2.6, "DD-r²SCAN": 2.87, "HISS": 3.02, "r²SCAN": 2.05}, {"member": "B_Ga–N_i", "HSE06": 2.49, "DD-r²SCAN": 2.73, "HISS": 2.9, "r²SCAN": 1.92}, {"member": "Al_Ga–N_i", "note": "Its own record has further notes.", "HSE06": 2.39, "DD-r²SCAN": 2.67, "HISS": 2.83, "r²SCAN": 1.85}, {"member": "P_N–N_i", "note": "Its own record has further notes. At the charge 0 the two parts aren't bonded to each other, but lie on opposite sides of one Ga. At the charge -1 the two parts aren't bonded to each other, but lie on opposite sides of one Ga.", "HSE06": 2.49, "DD-r²SCAN": 2.75, "HISS": 2.89, "r²SCAN": 1.95}, {"member": "Sc_Ga–N_i", "HSE06": 2.4, "DD-r²SCAN": 2.66, "HISS": 2.85, "r²SCAN": 1.85}, {"member": "Mn_Ga–N_i", "note": "Its own record has further notes.", "HSE06": 2.36, "DD-r²SCAN": 2.61, "HISS": 2.75, "r²SCAN": 1.87}, {"member": "Fe_Ga–N_i", "HSE06": 2.58, "DD-r²SCAN": 2.92, "HISS": 2.75}, {"member": "As_N–N_i", "note": "Its own record has further notes. At the charge 0 the two parts aren't bonded to each other, but lie on opposite sides of one Ga. At the charge -1 the two parts aren't bonded to each other, but lie on opposite sides of one Ga.", "HSE06": 2.47, "DD-r²SCAN": 2.73, "HISS": 2.87, "r²SCAN": 1.93}, {"member": "In_Ga–N_i", "HSE06": 2.53, "DD-r²SCAN": 2.8, "HISS": 2.94, "r²SCAN": 1.99}], "agreement": {"margin": 0.03, "all methods": {"on_each_member's_sign": {"agree": 9, "disagree": 0}, "on_each_pair's_order": {"agree": 21, "disagree": 7, "too_close_to_tell": 8}}, "DD-r²SCAN against HSE06": {"on_each_member's_sign": {"agree": 9, "disagree": 0}, "on_each_pair's_order": {"agree": 30, "disagree": 0, "too_close_to_tell": 6}, "mean_difference": 0.27, "mean_absolute_difference_as_percent_of_the_mean_size": 10.9, "mean_absolute_difference_in_changes_between_members_as_percent_of_their_mean_size": 28.7}, "HISS against HSE06": {"on_each_member's_sign": {"agree": 9, "disagree": 0}, "on_each_pair's_order": {"agree": 22, "disagree": 6, "too_close_to_tell": 8}, "mean_difference": 0.388, "mean_absolute_difference_as_percent_of_the_mean_size": 15.6, "mean_absolute_difference_in_changes_between_members_as_percent_of_their_mean_size": 72.9}, "r²SCAN against HSE06": {"on_each_member's_sign": {"agree": 8, "disagree": 0}, "on_each_pair's_order": {"agree": 22, "disagree": 0, "too_close_to_tell": 6}, "mean_difference": -0.54, "mean_absolute_difference_as_percent_of_the_mean_size": 21.9, "mean_absolute_difference_in_changes_between_members_as_percent_of_their_mean_size": 24.0}}}, {"quantity": "the mean of the two charges' relaxation energies, in eV", "methods_and_checks": ["DFT, in supercells of 120 to 224 sites, with the screened hybrid HSE06, r²SCAN with 1/ε∞ of exact exchange (DD-r²SCAN), the middle-range hybrid HISS and plain r²SCAN. Each has its own band edges and its own curves, along the line between the two charges' minima. A small v is a vacancy. These missed their lab check: 20 in HSE06, mostly in GaN, were too large by 0.17 eV on average (53% of their mean), as an offset and not a factor, though changes within a host were good to 28%."], "members": [{"member": "N_i", "HSE06": 0.72, "DD-r²SCAN": 0.74, "HISS": 0.78, "r²SCAN": 0.67}, {"member": "B_Ga–N_i", "DD-r²SCAN": 0.89, "HISS": 0.95, "r²SCAN": 0.8}, {"member": "Al_Ga–N_i", "note": "Its own record has further notes.", "HSE06": 1.1, "DD-r²SCAN": 1.14, "HISS": 1.21, "r²SCAN": 1.02}, {"member": "P_N–N_i", "note": "Its own record has further notes. At the charge 0 the two parts aren't bonded to each other, but lie on opposite sides of one Ga. At the charge -1 the two parts aren't bonded to each other, but lie on opposite sides of one Ga.", "HSE06": 0.72, "DD-r²SCAN": 0.74, "HISS": 0.78, "r²SCAN": 0.67}, {"member": "Sc_Ga–N_i", "HSE06": 0.93, "r²SCAN": 0.87}, {"member": "Mn_Ga–N_i", "note": "Its own record has further notes.", "HSE06": 0.99, "DD-r²SCAN": 1.03, "HISS": 1.07, "r²SCAN": 0.84}, {"member": "Fe_Ga–N_i", "HSE06": 0.48, "DD-r²SCAN": 0.49, "HISS": 0.52}, {"member": "As_N–N_i", "note": "Its own record has further notes. At the charge 0 the two parts aren't bonded to each other, but lie on opposite sides of one Ga. At the charge -1 the two parts aren't bonded to each other, but lie on opposite sides of one Ga.", "HSE06": 0.72, "HISS": 0.78, "r²SCAN": 0.66}, {"member": "In_Ga–N_i", "HSE06": 0.71, "HISS": 0.77, "r²SCAN": 0.66}]}, {"quantity": "the classical barrier to capturing an electron, in eV, where the level is in the gap and the curves give one under 2.5", "methods_and_checks": ["DFT, in supercells of 120 to 224 sites, with the screened hybrid HSE06, r²SCAN with 1/ε∞ of exact exchange (DD-r²SCAN), the middle-range hybrid HISS and plain r²SCAN. Each has its own band edges and its own curves, along the line between the two charges' minima. A small v is a vacancy. These missed their lab check: half of 16 in HSE06 were 0.12 to 2.3 eV where the measured activation energy is under 0.09, so a high one doesn't show that the real capture is slow."], "members": [{"member": "N_i", "HSE06": 0.0, "DD-r²SCAN": 0.0, "HISS": 0.02, "r²SCAN": 0.05}, {"member": "B_Ga–N_i", "HSE06": 0.01, "DD-r²SCAN": 0.0, "HISS": 0.01, "r²SCAN": 0.04}, {"member": "Al_Ga–N_i", "note": "Its own record has further notes.", "HSE06": 0.02, "DD-r²SCAN": 0.0, "HISS": 0.01, "r²SCAN": 0.09}, {"member": "P_N–N_i", "note": "Its own record has further notes. At the charge 0 the two parts aren't bonded to each other, but lie on opposite sides of one Ga. At the charge -1 the two parts aren't bonded to each other, but lie on opposite sides of one Ga.", "HSE06": 0.0, "DD-r²SCAN": 0.01, "HISS": 0.05, "r²SCAN": 0.02}, {"member": "Sc_Ga–N_i", "HSE06": 0.0, "DD-r²SCAN": 0.01, "r²SCAN": 0.08}, {"member": "Mn_Ga–N_i", "note": "Its own record has further notes.", "HSE06": 0.0, "DD-r²SCAN": 0.06, "r²SCAN": 0.08}, {"member": "Fe_Ga–N_i", "HSE06": 0.01, "DD-r²SCAN": 0.04}, {"member": "As_N–N_i", "note": "Its own record has further notes. At the charge 0 the two parts aren't bonded to each other, but lie on opposite sides of one Ga. At the charge -1 the two parts aren't bonded to each other, but lie on opposite sides of one Ga.", "HSE06": 0.0, "DD-r²SCAN": 0.02, "HISS": 0.05, "r²SCAN": 0.02}, {"member": "In_Ga–N_i", "HSE06": 0.0, "DD-r²SCAN": 0.01, "HISS": 0.04, "r²SCAN": 0.03}]}, {"quantity": "the classical barrier to capturing a hole, in eV, where the level is in the gap and the curves give one under 2.5", "methods_and_checks": ["DFT, in supercells of 120 to 224 sites, with the screened hybrid HSE06, r²SCAN with 1/ε∞ of exact exchange (DD-r²SCAN), the middle-range hybrid HISS and plain r²SCAN. Each has its own band edges and its own curves, along the line between the two charges' minima. A small v is a vacancy. These missed their lab check: half of 16 in HSE06 were 0.12 to 2.3 eV where the measured activation energy is under 0.09, so a high one doesn't show that the real capture is slow."], "members": [{"member": "N_i"}, {"member": "B_Ga–N_i", "note": "HSE06's, DD-r²SCAN's and r²SCAN's rest on an extended curve."}, {"member": "Al_Ga–N_i", "note": "Its own record has further notes. HSE06's, DD-r²SCAN's, HISS's and r²SCAN's rest on an extended curve."}, {"member": "P_N–N_i", "note": "Its own record has further notes. At the charge 0 the two parts aren't bonded to each other, but lie on opposite sides of one Ga. At the charge -1 the two parts aren't bonded to each other, but lie on opposite sides of one Ga. HSE06's, DD-r²SCAN's and r²SCAN's rest on an extended curve."}, {"member": "Sc_Ga–N_i"}, {"member": "Mn_Ga–N_i", "note": "Its own record has further notes. HSE06's and r²SCAN's rest on an extended curve."}, {"member": "Fe_Ga–N_i", "note": "HSE06's is over 2.5."}, {"member": "As_N–N_i", "note": "Its own record has further notes. At the charge 0 the two parts aren't bonded to each other, but lie on opposite sides of one Ga. At the charge -1 the two parts aren't bonded to each other, but lie on opposite sides of one Ga. HSE06's, DD-r²SCAN's, HISS's and r²SCAN's rest on an extended curve."}, {"member": "In_Ga–N_i"}]}]}